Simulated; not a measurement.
{"formula": "Ni2IrPt", "space_group": "P4/mmm", "property": "Mössbauer parameters", "of": {"nucleus": "193Ir"}, "method": {"name": "r²SCAN", "program": "dft", "known_error": "These runs use the DFT code's usual PAW data, as the ground state did."}, "notes": ["The hyperfine field rests on the calculated magnetic order, leaves out its orbital and dipolar parts, which can be as large, and isn't given as a value. It has hardly been tested at this nucleus, and may be several times off.", "Spin–orbit coupling is left out, which can move the gradients at and beside Ir and Pt. In our tests it moved some heavy elements' by next to nothing, and Bi's in Bi₂Se₃ by over half.", "The gradients are those of the magnetic state, whose order, uneven filling of the orbitals or slight distortion can give a site a gradient or an asymmetry that the structure's symmetry forbids.", "The remaining notes are on the crystal's structure and ground state.", "r²SCAN can give a metal moments that are too large, or that the real one lacks, and can choose the wrong order."], "values": {"sites": {"Ir": {"isomer_shift_mm_per_s": 0.59, "quadrupole_splitting_mm_per_s": 1.18, "Vzz_1e21_V_per_m2": 7.64, "asymmetry": 0, "Vzz_axis": "along c", "contact_hyperfine_field_T": null}}}, "structure": {"cell": {"a": 2.681, "c": 7.116}, "sites": [["Ni", "2g", 0, 0, 0.2437], ["Ir", "1c", 0.5, 0.5, 0], ["Pt", "1d", 0.5, 0.5, 0.5]], "relaxed_in": "r²SCAN", "starting_structure": "a calculated one from the Alexandria database"}, "ground_state": {"method": "r²SCAN", "program": "dft", "energy_above_hull_meV_per_atom": 36, "magnetic_order": "antiferromagnetic"}, "notes_on_the_results": {"notes": ["The parameters are for atoms at rest. Velocities are for the γ ray of 73 keV. The splitting has the sign of eQVzz, for the ground level's tabulated quadrupole moment Q of +751 mb (Stone, IAEA, INDC(NDS)-0833, 2021).", "At Ir the calculation gives a contact hyperfine field of zero.", "By Löwdin's projections in the DFT code, Ir's d orbitals hold 7.99 electrons, and dxy + dx²−y² − (dxz + dyz)/2 − dz² is −0.08, with z along the axis of Vzz. These counts move charge from anions to cations, so they compare only between sites with like neighbours, and to about 0.03 electron. A positive imbalance makes Vzz more positive, but uneven p orbitals, which aren't counted, often outweigh it.", "The isomer shift is against Ir metal, from the density at the nucleus by a straight line that is fitted to the measured shifts of 7 sites. So few sites make the known error itself unsure, and five of them are complex ions, which we calculated in salts of our own choice."]}, "run_times": {"this_property": ["r²SCAN single point with electric field gradients (8 atoms, 3,600 k-points, spin-polarised): 59 s on 16 vCPUs (Intel Xeon).", "r²SCAN single point with electric field gradients on a coarser k-mesh as a check (8 atoms, 1,728 k-points, spin-polarised): 2.4 min on 4 vCPUs (Intel Xeon).", "r²SCAN single point (8 atoms, 2,028 k-points, spin-polarised): 40 s on 16 vCPUs (AMD EPYC).", "Together these used 36 vCPU-minutes."]}}